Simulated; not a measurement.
{"formula": "Mg2VNi3Bi3", "space_group": "Cc", "property": "relaxed structure and formation energy", "method": {"name": "r²SCAN", "program": "dft", "known_error": "On compounds other than oxides and halides in our tests, it missed measured formation enthalpies by 0.06 eV per atom and volumes by 1.6% on average. Its competing phases and elements may have used any of our builds. Put on one zero, their energies agreed within 0.13 meV per atom in nine of ten, but about one magnetic run in fifty ended in another state."}, "notes": ["A learned potential took the relaxation's first steps, and DFT finished it. No distortion of lower symmetry was looked for, except any that an order of spins or orbitals brings, so the crystal may be unstable against one.", "The values with spin–orbit coupling rest on a further run, with no atom moved and the spins started along c. All the others leave it out. In our tests on four compounds of Pb, formation energies lay 0.12 eV per atom below measured enthalpies on average without the coupling, and 0.03 below with it.", "The hull is built from a list of measured and predicted phases of these elements, in the same method. Most of those were relaxed by a learned potential and then loosely by DFT, which in a few left the potential's cell as it was.", "In our tests the cohesive energies of 22 transition metals missed by 0.4 eV per atom on average, and a compound carries its elements' errors in proportion.", "Without spin–orbit coupling, which lowers free atoms of Tl, Pb, Bi and Po, the cohesive energy is too high.", "A label such as Mg1 counts that element's sites, in the structure's order.", "Our list of phases has no other structure of this formula, so none was compared.", "Its gap is called direct or indirect in the zone of the magnetic cell, which is twice as large as the crystal's primitive cell and folds its bands.", "Without spin–orbit coupling, the gap in r²SCAN of a compound of Pb, Bi or Po can be far wider than the real one, as it is in PbTe and Bi₂Te₃.", "r²SCAN can choose the wrong magnetic order, or give one to a crystal that really has none."], "caution": "Some of these results are doubtful; see the notes after them.", "values": {"formation_energy_eV_per_atom": -0.154, "energy_above_hull_meV_per_atom": 66, "cohesive_energy_eV_per_atom": 3.36, "band_gap_eV": 0.13, "gap_is_direct": false, "least_direct_gap_eV": 0.21, "density_g_per_cm3": 8.72, "volume_Å3_per_atom": 19.1, "magnetic_order": "antiferromagnetic", "kind_of_order_is_decided_in_this_method": true, "net_moment_μB_per_formula_unit": 0.0, "formation_energy_with_spin_orbit_eV_per_atom": -0.11, "band_gap_with_spin_orbit_eV": 0.09, "dimensions_of_bonding": 3, "is_polar": true, "nearest_neighbours_Å": {"V–Ni": 2.49, "Ni–Bi": 2.59, "Mg–Ni": 2.68}, "neighbours": {"Mg1 and Mg2": "4 Ni at 2.68 to 2.76 Å and 6 Bi at 3.02 to 3.07 Å", "V": "4 Ni (2 at 2.49, 1 at 2.56 and 1 at 2.62 Å) and 6 Bi at 3.04 to 3.10 Å", "Ni1 and Ni2": "1 V at 2.49 Å, 4 Bi at 2.62 to 2.76 Å and 3 Mg at 2.68 to 2.71 Å", "Ni3": "2 V at 2.56 and 2.62 Å, 4 Bi (2 at 2.59, 1 at 2.68 and 1 at 2.69 Å) and 2 Mg at 2.74 and 2.76 Å", "Bi1 and Bi2": "4 Ni at 2.59 to 2.76 Å, 4 Mg at 3.02 to 3.07 Å and 2 V at 3.06 to 3.10 Å", "Bi3": "4 Ni (2 at 2.62, 1 at 2.63 and 1 at 2.68 Å), 2 V at 3.04 and 3.07 Å and 4 Mg (1 at 3.05, 2 at 3.06 and 1 at 3.07 Å)"}, "lowest_mixture_of_other_formulas": [{"formula": "VNi3", "space_group": "I4/mmm", "share_of_atoms": 0.444, "formation_energy_eV_per_atom": -0.223, "structure_is_from": "the Materials Project"}, {"formula": "Mg3Bi2", "space_group": "Ia-3", "share_of_atoms": 0.37, "formation_energy_eV_per_atom": -0.324, "structure_is_from": "the Materials Project"}, {"formula": "Bi", "share_of_atoms": 0.185}], "energy_above_that_mixture_meV_per_atom": 66}, "structure": {"cell": {"a": 7.498, "b": 12.977, "c": 7.493, "beta": 109.42}, "sites": [["Mg", "4a", 0, 0.0832, 0], ["Mg", "4a", 0.0062, 0.2501, 0.5002], ["V", "4a", 0.0079, 0.4162, 0.0063], ["Ni", "4a", 0.3602, 0.4161, 0.1213], ["Ni", "4a", 0.3866, 0.2401, 0.6213], ["Ni", "4a", 0.3898, 0.0754, 0.1362], ["Bi", "4a", 0.2509, 0.0824, 0.7561], ["Bi", "4a", 0.2553, 0.4137, 0.7491], ["Bi", "4a", 0.2571, 0.2463, 0.2504]], "relaxed_in": "r²SCAN", "before_relaxation": {"source": "a calculated one from the Open Quantum Materials Database", "space_group": "Cc", "cell": {"a": 7.537, "b": 13.022, "c": 7.527, "beta": 109.43}, "sites": [["Mg", "4a", 0, 0.0832, 0], ["Mg", "4a", 0.0076, 0.2499, 0.5001], ["V", "4a", 0.0093, 0.4164, 0.0075], ["Ni", "4a", 0.3553, 0.4162, 0.1199], ["Ni", "4a", 0.3901, 0.2367, 0.6202], ["Ni", "4a", 0.3935, 0.0733, 0.1391], ["Bi", "4a", 0.2504, 0.0819, 0.7584], ["Bi", "4a", 0.2564, 0.4127, 0.7488], ["Bi", "4a", 0.2591, 0.2448, 0.2502]]}}, "notes_on_the_results": {"notes": ["The formation energy is relative to hcp Mg, bcc V, ferromagnetic fcc Ni and rhombohedral Bi.", "Spin–orbit coupling changes the gap by at most a third, and on average narrows the direct gaps by under a third of the least one, so the bands are taken not to be inverted by it. Its band edges weren't searched for again with spin–orbit coupling, so its gap with that may be too wide."]}, "run_times": {"relaxation_and_ground_state": ["The learned potential PET-OMat, first guess at the structure, which DFT may not use (18 atoms): 12 s on 4 vCPUs (AMD EPYC).", "r²SCAN single point (18 atoms, 3×3×3 k-mesh, spin-polarised): 46 s on 4 vCPUs (AMD EPYC).", "r²SCAN single point, 18 runs: from 16 s (18 atoms, 135 k-points, light settings) to 2.4 min (36 atoms, 96 k-points, spin-polarised, light settings) on 16 vCPUs, summing to 24 min.", "r²SCAN relaxation, 2 runs (spin-polarised, 4 steps): 61 s (18 atoms, 5×5×5 k-mesh) and 71 s (36 atoms, 32 k-points) on 16 vCPUs (AMD EPYC).", "r²SCAN single point with band energies, 4 runs (36 atoms, spin-polarised): from 68 s (24 k-points, bands at 12 k-points) to 6.6 min (75 k-points, bands at 146 k-points) on 16 vCPUs (AMD EPYC), summing to 14 min.", "r²SCAN+SOC single point with band energies (36 atoms, 24 k-points, bands at 12 k-points): 4.3 min on 16 vCPUs (AMD EPYC).", "Together these used 12 vCPU-hours."]}}